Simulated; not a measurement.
{"formula": "Cd4OS3", "space_group": "Pmn2_1", "property": "point defect", "of": {"defect": "O vacancy"}, "method": {"name": "DD-RSH-CAM supercell at one k-point, with the atoms held where r²SCAN left them after a search in PBEsol, and corrected for its size", "program": "VASP 6.6.1, with our DFT code for the band gap and the permittivities, and pydefect 0.10.1 for the correction", "known_error": "Seven anion vacancies' levels were 0.2 eV from measured ones on average."}, "notes": ["Charges from +2 to 0 were calculated, in a supercell of 48 atoms whose images lie 9.5 Å apart. There, at one mean-value k-point, away from Γ, VASP relaxed seven defect structures with PBEsol, and then, with r²SCAN, the best at each charge that the defect held. A relaxation stops, often at its first step in the second functional, once it is predicted to gain under 4 meV more in the first or 8 meV in the second, and that gain is counted. One that runs out of steps may have up to 50 meV left. The size correction (after Kumagai and Oba) uses a static permittivity of 9.5 to 10.3 by axis.", "In our tests on nine oxides of Zn, Cd or main-group metals, DD-RSH-CAM's gap was always wider than the measured one, by 0.7 eV on average. So this gap may be too wide, and levels may lie nearer one edge or both than is given.", "The remaining notes are on the crystal's structure and ground state.", "The gap of an oxide of Zn, Cd, In or tetravalent Sn in r²SCAN is often half the real one."], "caution": "Some of these results are doubtful; see the notes after them.", "structure": {"cell": {"a": 8.03, "b": 6.96, "c": 6.507}, "sites": [["Cd", "2a", 0, 0.1262, 0], ["Cd", "2a", 0, 0.8214, 0.4485], ["Cd", "4b", 0.2285, 0.6793, 0.0023], ["O", "2a", 0, 0.8263, 0.1096], ["S", "2a", 0, 0.1543, 0.6091], ["S", "4b", 0.2465, 0.3294, 0.1117]], "relaxed_in": "r²SCAN", "starting_structure": "a calculated one from the Alexandria database"}, "values": {"host_band_gap_eV": 2.34, "stable_charges": [2, 0], "further_charges_may_be_stable": true, "transition_levels": [{"charges": "+2/0", "above_valence_band_eV": 1.41, "below_conduction_band_eV": 0.92}]}, "ground_state": {"method": "r²SCAN", "program": "our DFT code", "energy_above_hull_meV_per_atom": 37, "magnetic_order": "none"}, "notes_on_the_results": {"notes": ["VASP then ran DD-RSH-CAM on three of the defect's structures and on the perfect cell, with the atoms held. Those are the states that were stable in r²SCAN or might become so, and the hybrid hasn't tested any other charge. The valence-band top is the perfect cell's highest level, moved by r²SCAN's step from its k-point to the true top, and the gap of 2.3 eV is DD-RSH-CAM's by our DFT code. DD-RSH-CAM's share of exact exchange falls from 100% at short range to 18% at long range, which is the inverse of the crystal's electronic permittivity, and is half way between at 0.4 Å.", "As the Fermi level rises through the gap, the defect's charge goes from +2 to 0. (+2/0) lies 1.41 eV above the valence-band top and 0.92 eV below the conduction-band bottom. It takes more than one electron at once (negative U), and there the charge +1 lies 0.40 eV higher. No negative state was found to be stable in the gap.", "Counting from the valence-band top, the study from r²SCAN's energies, in HSE06's gap of 1.8 eV, has (+2/0) at 0.88 eV. That puts (+2/0) 0.89 eV below HSE06's conduction-band bottom.", "At a charge of +2, its 4 nearest Cd (at first 2.21 Å away) move about 0.7 Å outwards. At a charge of 0, its 4 nearest Cd (at first 2.21 Å away) move about 0.25 Å inwards.", "No run was made at a negative charge, since the search stops where PBEsol shows no level of the defect's own for more electrons, so such a state isn't ruled out."]}, "run_times": {"this_property": ["Our DFT code, r²SCAN DFPT permittivity and Born charges with their ground state (16 atoms, 72 k-points, 336-point k-mesh for the density and further k-points of its own for the field's response): 5.5 min on 16 vCPUs (AMD EPYC).", "Our DFT code, RPA@r²SCAN dielectric matrix at one q-point with its ground state (16 atoms, 2 k-points, 1,517 empty bands, 150 eV screening cutoff): 46 s on 16 vCPUs (AMD EPYC).", "Our DFT code, DD-RSH-CAM single point (16 atoms, 54 k-points): 4.8 min on 16 vCPUs (AMD EPYC).", "Our DFT code, r²SCAN single point (16 atoms, 36 k-points): 18 s on 4 vCPUs (AMD EPYC).", "Our DFT code, HSE06 single point (16 atoms, 54 k-points): 3.5 min on 16 vCPUs (AMD EPYC).", "Our DFT code, r²SCAN single point with band energies (16 atoms, 54 k-points, bands at 4 k-points): 21 s on 4 vCPUs (AMD EPYC).", "Our DFT code, r²SCAN DFPT Γ-point phonons, permittivity and Born charges with their ground state (16 atoms, 72 k-points, 336-point k-mesh for the density and further k-points of its own for the field's response): 6.7 min on 16 vCPUs (AMD EPYC).", "pydefect, finite-size charge corrections, 8 runs: 2 to 3 s each on 4 vCPUs (AMD EPYC), summing to 18 s.", "Its runs, timed or not, include those on the perfect crystal, and the semilocal search for the defect's structures."]}}